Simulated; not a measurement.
{"formula": "Ga2SiSe", "space_group": "I-42d", "property": "point defect", "of": {"defect": "Ga vacancy"}, "method": {"name": "HSE06 supercell at one k-point, with the atoms held where r²SCAN left them after a search in PBEsol, and corrected for its size", "program": "VASP 6.6.1, with our DFT code for the band gap and the permittivities, and pydefect 0.10.1 for the correction"}, "notes": ["Charges from +3 to −3 were calculated, in a supercell of 48 atoms whose images lie 10.7 Å apart. There, at one mean-value k-point, away from Γ, VASP relaxed 31 defect structures with PBEsol, and then, with r²SCAN, the best at each charge that the defect held. A relaxation stops, often at its first step in the second functional, once it is predicted to gain under 4 meV more in the first or 8 meV in the second, and that gain is counted. One that runs out of steps may have up to 50 meV left. The size correction (after Kumagai and Oba) uses a static permittivity of 14.1 to 14.6 by axis.", "VASP then ran HSE06 on six of the defect's structures and on the perfect cell, with the atoms held. Those are the states that were stable in r²SCAN or might become so, and the hybrid hasn't tested any other charge. The valence-band top is the perfect cell's highest level, moved by r²SCAN's step from its k-point to the true top, and the gap of 1.8 eV is HSE06's by our DFT code.", "Only the nearest neighbours are listed, so longer bonds may be left out.", "The remaining notes are on the crystal's structure and ground state.", "The gap in r²SCAN is typically 20 to 30% too narrow, by our tests."], "caution": "Some of these results are doubtful; see the notes after them.", "structure": {"cell": {"a": 5.679, "c": 11.481}, "sites": [["Ga", "8d", 0.2233, 0.25, 0.125], ["Si", "4a", 0, 0, 0], ["Se", "4b", 0, 0, 0.5]], "relaxed_in": "r²SCAN", "starting_structure": "a calculated one from the Alexandria database"}, "values": {"host_band_gap_eV": 1.75, "stable_charges": [1, -1, -2, -3], "transition_levels": [{"charges": "+1/-1", "above_valence_band_eV": 0.47, "below_conduction_band_eV": 1.29}, {"charges": "-1/-2", "above_valence_band_eV": 1.59, "below_conduction_band_eV": 0.16}, {"charges": "-2/-3", "above_valence_band_eV": 1.72, "below_conduction_band_eV": 0.04}]}, "ground_state": {"method": "r²SCAN", "program": "our DFT code", "energy_above_hull_meV_per_atom": 37, "magnetic_order": "none"}, "notes_on_the_results": {"notes": ["As the Fermi level rises through the gap, the defect's charge goes from +1 to −1, then −2, then −3. (+1/−1) lies 0.47 eV above the valence-band top and 1.29 eV below the conduction-band bottom. It takes more than one electron at once (negative U), and there the charge 0 lies 0.43 eV higher by a hydrogen-like estimate. (−1/−2) lies 1.59 eV above the valence-band top and 0.16 eV below the conduction-band bottom. (−2/−3) lies 1.72 eV above the valence-band top and 0.04 eV below the conduction-band bottom.", "Counting from the valence-band top, the study from r²SCAN's energies, in the same gap, has (+1/−1) at 0.37 eV; (−1/−2) at 1.44 eV; (−2/−3) at 1.64 eV.", "At a charge of −3, its 2 nearest Si (at first 2.38 Å away) move about 0.55 Å inwards, and its 2 nearest Se (at first 2.56 Å away) move by under 0.05 Å on average. At a charge of −2, with one unpaired electron and 63% of the atoms' spin on two Si and two Ga, its 2 nearest Si (at first 2.38 Å away) move about 0.55 Å inwards, and its 2 nearest Se (at first 2.56 Å away) move by under 0.05 Å on average. At a charge of −1, its 2 nearest Si (at first 2.38 Å away) move about 0.55 Å inwards, and its 2 nearest Se (at first 2.56 Å away) move by under 0.05 Å on average, and two Si have formed a bond of 2.54 Å. At a charge of +1, one Se atom nearby moves 2.0 Å towards the site, and then has 2 Si at 2.38 Å.", "At a charge of −1 or above, the vacancy's holes can bond the anions around it in many ways. So further starting structures brought those anions together, or moved one towards the empty site. The most promising new structures, if any, were also relaxed in r²SCAN, and count where it finds them clearly lower. A still lower one isn't ruled out. That near the conduction-band bottom, and at so high a charge, (−1/−2) and (−2/−3) may not lie in the gap at all, given the error of the correction for the cell's size.", "The charge −2 is stable by only 0.06 eV, which is within this method's error, so it may not be stable at all."], "on_the_method": {"known_error": "This sort of defect wasn't checked systematically, but donors' levels deeper than 0.1 eV were 0.3 eV from measured ones on average, and anion vacancies' 0.5 eV."}}, "run_times": {"this_property": ["Our DFT code, r²SCAN single point (8 atoms, 75 k-points): 6 s on 4 vCPUs (AMD EPYC).", "Our DFT code, HSE06 single point with band energies (8 atoms, 75 k-points, bands at 2 k-points): 37 s on 16 vCPUs (AMD EPYC).", "Our DFT code, r²SCAN single point with band energies (8 atoms, 5×5×5 k-mesh, bands at 4 k-points): 9 s on 4 vCPUs (AMD EPYC).", "Our DFT code, r²SCAN DFPT Γ-point phonons, permittivity and Born charges with their ground state (8 atoms, 147 k-points, further k-points of its own for the field's response): 42 s on 16 vCPUs (AMD EPYC).", "pydefect, finite-size charge corrections, 46 runs: 2 to 4 s each on 4 vCPUs, summing to 1.9 min.", "Its runs, timed or not, include those on the perfect crystal, and the semilocal search for the defect's structures."]}}